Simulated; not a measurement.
{"formula": "Na2InNpS4", "space_group": "P2/m", "property": "magnetic ground state among collinear orders", "method": {"name": "r²SCAN", "program": "dft", "known_error": "On compounds of Ce, Yb and the actinides in our tests, it told rightly whether a magnet has a net moment or is an antiferromagnet in 29 of 41, and gave moments to 30 of 43 that have no magnetic order."}, "notes": ["The moments are spins alone, and a site's is that within a sphere whose radius is about 0.4 of its atom's shortest bond.", "The values with spin–orbit coupling rest on a further run, with no atom moved and the spins started along c. All the others leave it out. A small change in an actinide's spin doesn't show that the coupling matters little.", "A partly filled 5f shell has several states in r²SCAN, and a calculation can end in one that is up to 0.1 eV per atom above the lowest, with another gap and another ranking of the magnetic orders.", "The moments on neptunium are the spins alone, without the orbital moment, which opposes the spin and is usually as large or larger. The real moments on neptunium, and their order, may be quite different, or they may vanish.", "The fillings of the 5f orbitals in these states weren't compared, so some of the difference between them may not be a coupling of the spins.", "r²SCAN puts the filled 5f levels of neptunium too high and the empty ones too low, so the real gap may be much wider than r²SCAN's."], "caution": "Some of these results are doubtful; see the notes after them.", "values": {"magnetic_order": "antiferromagnetic", "kind_of_order_is_decided_in_this_method": true, "net_moment_μB_per_formula_unit": 0.0, "site_moments_μB": {"Np": [3.63, -3.63]}, "with_spin_orbit": {"sizes_of_spin_moments_μB": {"Np": 3.41}}, "without_it_on_the_same_k_points": {"sizes_of_spin_moments_μB": {"Np": 3.62}}, "list_of_orders": [{"order": "spins opposed in all of the Np–Np pairs at 3.96 Å, all at 6.90 Å and all at 7.03 Å", "energy_meV_per_magnetic_atom": -116}, {"order": "spins opposed in all of the Np–Np pairs at 3.96 Å, none at 6.90 Å and half at 7.03 Å", "energy_meV_per_magnetic_atom": -116}, {"order": "spins opposed in all of the Np–Np pairs at 3.96 Å, half at 6.90 Å and half at 7.03 Å", "energy_meV_per_magnetic_atom": -115}, {"order": "the ground state's order (spins opposed in all of the Np–Np pairs at 3.96 Å, all at 6.90 Å and none at 7.03 Å)", "energy_meV_per_magnetic_atom": -115}, {"order": "parallel spins", "energy_meV_per_magnetic_atom": 0}]}, "structure": {"cell": {"a": 6.853, "b": 3.966, "c": 7.07, "beta": 109.16}, "sites": [["Na", "1a", 0, 0, 0], ["Na", "1e", 0.5, 0.5, 0], ["In", "1f", 0, 0.5, 0.5], ["Np", "1g", 0.5, 0, 0.5], ["S", "2m", 0.2266, 0, 0.7256], ["S", "2n", 0.2446, 0.5, 0.2675]], "relaxed_in": "r²SCAN", "starting_structure": "a calculated one from the Alexandria database"}, "ground_state": {"method": "r²SCAN", "program": "dft", "energy_above_hull_meV_per_atom": 43}, "notes_on_the_results": {"notes": ["By their coarse meshes of k-points, the list's energies can be several meV off.", "Spins are opposed in all of the Np–Np pairs at 3.97 Å. The spins form alternating (110) layers, 3.4 Å apart.", "This is the lowest state found from 11 collinear starts. The list's distances and energies, per Np, are from rougher runs with fewer k-points, on the structure relaxed from parallel spins. With the two compared states relaxed and with the full k-points, this state lies 136 meV per Np below parallel spins. The order that is lowest in the list has no final run to set against this one, so the pattern of the opposed spins is in doubt. The list leaves out further states, from −115 up."]}}